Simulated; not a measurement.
{"series": "Core levels after a step on several surfaces: Ru(dmbd)(CO)₃ dissociates at its bond to CO", "what_changes": "the surface", "about": "These values are gathered from the members' own records, and the series may have further members that aren't given here. A pair of members is compared in the methods that have both. The methods disagree on it if two put it in opposite orders, each by more than any stated margin, and it's otherwise too close to tell if one is within that margin. Signs are counted likewise. A percentage is null where the mean size is within the margin. Agreement between methods doesn't show that they're right.", "quantities": [{"quantity": "Ru 3d5/2 binding energy from the Fermi level, in eV", "methods_and_checks": ["Plane-wave PAW DFT in VASP 6.6.1, as the difference of total energies with and without a core hole, corrected on a surface for the hole's periodic images. Each functional takes the same structure, which r²SCAN+rVV10 in our DFT code relaxed, mostly from a learned potential's proposal. Each element's binding energies are tied to one measured line, so the functionals' agreement on their size shows little, and it's their changes between members that test them. The runs have a frozen core, and on our test molecules r²SCAN's 2p shifts of Al, Si, P and S were on average 6 to 7% larger than all-electron PySCF's, by up to 0.6 eV, and some metals' were off by as large a share or more. A small shift whose initial- and final-state parts nearly cancel can be off by a larger one. A member with unlike atoms of an element gives the sort that its note names. Unless the quantity names an element, that atom can be of another element from one member to the next, as the one that binds comes first. Outside metals each face has its own zero, its vacuum level, so a change of binding energy between faces includes that of their potentials, and spectra wouldn't show it as it stands. Members can differ in their site and coverage, and their own records have the known errors."], "members": [{"member": "Pt(111), with a quarter layer of O in fcc hollows (2×2)", "note": "3d5/2 of Ru in C8H10O2Ru, bonded to 6 C, and to O of the surface; its own record has a doubt; its sort is unchecked against measurements", "r²SCAN": 280.55, "RPBE": 280.51, "PBEsol": 280.44}, {"member": "Ru(0001), with a quarter layer of O in hcp hollows (2×2)", "note": "3d5/2 of Ru in C8H10O2Ru, bonded to 6 C, and to 2 Ru of the surface; its sort is unchecked against measurements", "r²SCAN": 280.08, "RPBE": 280.06, "PBEsol": 279.99}, {"member": "bare Al(111)", "note": "3d5/2 of Ru in C8H10O2Ru, bonded to 6 C, and to 3 Al of the surface; its sort is unchecked against measurements", "r²SCAN": 281.11, "RPBE": 281.01, "PBEsol": 280.94}, {"member": "bare Co(0001)", "note": "3d5/2 of Ru in C8H10O2Ru, bonded to 6 C, and to 2 Co of the surface; its sort is unchecked against measurements", "r²SCAN": 280.03, "RPBE": 280.04, "PBEsol": 279.99}, {"member": "bare Mo(110)", "note": "3d5/2 of Ru in C8H10O2Ru, bonded to 6 C, and to 3 Mo of the surface; its sort is unchecked against measurements", "r²SCAN": 280.27, "RPBE": 280.25, "PBEsol": 280.19}, {"member": "bare Pt(111)", "note": "3d5/2 of Ru in C8H10O2Ru, bonded to 6 C, and to Pt of the surface; its own record has a doubt; its sort is unchecked against measurements", "r²SCAN": 280.24, "RPBE": 280.21, "PBEsol": 280.15}, {"member": "bare Rh(111)", "note": "3d5/2 of Ru in C8H10O2Ru, bonded to 6 C, and to Rh of the surface; its sort is unchecked against measurements", "r²SCAN": 280.12, "RPBE": 280.1, "PBEsol": 280.02}, {"member": "bare Ru(0001)", "note": "3d5/2 of Ru in C8H10O2Ru, bonded to 6 C, and to 2 Ru of the surface; its sort is unchecked against measurements", "r²SCAN": 280.09, "RPBE": 280.08, "PBEsol": 280.03}, {"member": "bare Ta(110)", "note": "3d5/2 of Ru in C8H10O2Ru, bonded to 6 C, and to 3 Ta of the surface; its sort is unchecked against measurements", "r²SCAN": 280.06, "RPBE": 280.04, "PBEsol": 279.98}, {"member": "bare TiN(100)", "note": "3d5/2 of Ru in C8H10O2Ru, bonded to 6 C, and to Ti of the surface; its own record has a doubt; its sort is unchecked against measurements", "r²SCAN": 280.58, "RPBE": 280.45, "PBEsol": 280.34}, {"member": "bare W(110)", "note": "3d5/2 of Ru in C8H10O2Ru, bonded to 6 C, and to 2 W of the surface; its sort is unchecked against measurements", "r²SCAN": 280.33, "RPBE": 280.29, "PBEsol": 280.23}], "agreement": {"margin": 0.1, "all methods": {"on_each_member's_sign": {"agree": 11, "disagree": 0}, "on_each_pair's_order": {"agree": 41, "disagree": 0, "too_close_to_tell": 14}}, "RPBE against r²SCAN": {"on_each_member's_sign": {"agree": 11, "disagree": 0}, "on_each_pair's_order": {"agree": 41, "disagree": 0, "too_close_to_tell": 14}, "mean_difference": -0.0382, "mean_absolute_difference_as_percent_of_the_mean_size": 0.0, "mean_absolute_difference_in_changes_between_members_as_percent_of_their_mean_size": 12.3}, "PBEsol against r²SCAN": {"on_each_member's_sign": {"agree": 11, "disagree": 0}, "on_each_pair's_order": {"agree": 41, "disagree": 0, "too_close_to_tell": 14}, "mean_difference": -0.105, "mean_absolute_difference_as_percent_of_the_mean_size": 0.0, "mean_absolute_difference_in_changes_between_members_as_percent_of_their_mean_size": 16.6}}}, {"quantity": "C 1s binding energy from the Fermi level, in eV", "methods_and_checks": ["Plane-wave PAW DFT in VASP 6.6.1, as the difference of total energies with and without a core hole, corrected on a surface for the hole's periodic images. Each functional takes the same structure, which r²SCAN+rVV10 in our DFT code relaxed, mostly from a learned potential's proposal. Each element's binding energies are tied to one measured line, so the functionals' agreement on their size shows little, and it's their changes between members that test them. The runs have a frozen core, and on our test molecules r²SCAN's 2p shifts of Al, Si, P and S were on average 6 to 7% larger than all-electron PySCF's, by up to 0.6 eV, and some metals' were off by as large a share or more. A small shift whose initial- and final-state parts nearly cancel can be off by a larger one. A member with unlike atoms of an element gives the sort that its note names. Unless the quantity names an element, that atom can be of another element from one member to the next, as the one that binds comes first. Outside metals each face has its own zero, its vacuum level, so a change of binding energy between faces includes that of their potentials, and spectra wouldn't show it as it stands. Members can differ in their site and coverage, and their own records have the known errors."], "members": [{"member": "Pt(111), with a quarter layer of O in fcc hollows (2×2)", "note": "1s of C in CO, bonded to O, and to Pt of the surface; its own record has a doubt; its sort is unchecked against measurements", "r²SCAN": 286.68, "RPBE": 286.46, "PBEsol": 286.66}, {"member": "Ru(0001), with a quarter layer of O in hcp hollows (2×2)", "note": "1s of C in C8H10O2Ru, bonded to O and Ru, and to 3 Ru of the surface; its sort is unchecked against measurements", "r²SCAN": 285.35, "RPBE": 285.34, "PBEsol": 285.55}, {"member": "bare Al(111)", "note": "1s of C in CO, bonded to O, and to Al of the surface; its sort is unchecked against measurements", "r²SCAN": 285.72, "RPBE": 285.52, "PBEsol": 285.75}, {"member": "bare Co(0001)", "note": "1s of C in CO, bonded to O, and to 3 Co of the surface; its sort is unchecked against measurements", "r²SCAN": 285.19, "RPBE": 285.09, "PBEsol": 285.28}, {"member": "bare Mo(110)", "note": "1s of C in CO, bonded to O, and to 3 Mo of the surface; its sort is unchecked against measurements", "r²SCAN": 284.45, "RPBE": 284.49, "PBEsol": 284.72}, {"member": "bare Pt(111)", "note": "1s of C in CO, bonded to O, and to 3 Pt of the surface; its own record has a doubt; its sort is unchecked against measurements", "r²SCAN": 285.77, "RPBE": 285.72, "PBEsol": 285.9}, {"member": "bare Rh(111)", "note": "1s of C in CO, bonded to O, and to 3 Rh of the surface; its sort is unchecked against measurements", "r²SCAN": 285.25, "RPBE": 285.22, "PBEsol": 285.41}, {"member": "bare Ru(0001)", "note": "1s of C in CO, bonded to O, and to 3 Ru of the surface; its sort is unchecked against measurements", "r²SCAN": 284.98, "RPBE": 284.95, "PBEsol": 285.15}, {"member": "bare Ta(110)", "note": "1s of C in CO, bonded to O, and to 3 Ta of the surface; its sort is unchecked against measurements", "r²SCAN": 283.86, "RPBE": 283.93, "PBEsol": 284.18}, {"member": "bare TiN(100)", "note": "1s of C in CO, bonded to O, and to Ti of the surface; its own record has a doubt; its sort is unchecked against measurements", "r²SCAN": 285.85, "RPBE": 285.65, "PBEsol": 285.92}, {"member": "bare W(110)", "note": "1s of C in CO, bonded to O, and to 3 W of the surface; its sort is unchecked against measurements", "r²SCAN": 284.64, "RPBE": 284.65, "PBEsol": 284.88}], "agreement": {"margin": 0.1, "all methods": {"on_each_member's_sign": {"agree": 11, "disagree": 0}, "on_each_pair's_order": {"agree": 51, "disagree": 0, "too_close_to_tell": 4}}, "RPBE against r²SCAN": {"on_each_member's_sign": {"agree": 11, "disagree": 0}, "on_each_pair's_order": {"agree": 51, "disagree": 0, "too_close_to_tell": 4}, "mean_difference": -0.0655, "mean_absolute_difference_as_percent_of_the_mean_size": 0.0, "mean_absolute_difference_in_changes_between_members_as_percent_of_their_mean_size": 13.1}, "PBEsol against r²SCAN": {"on_each_member's_sign": {"agree": 11, "disagree": 0}, "on_each_pair's_order": {"agree": 51, "disagree": 0, "too_close_to_tell": 4}, "mean_difference": 0.151, "mean_absolute_difference_as_percent_of_the_mean_size": 0.1, "mean_absolute_difference_in_changes_between_members_as_percent_of_their_mean_size": 13.9}}}, {"quantity": "O 1s binding energy from the Fermi level, in eV", "methods_and_checks": ["Plane-wave PAW DFT in VASP 6.6.1, as the difference of total energies with and without a core hole, corrected on a surface for the hole's periodic images. Each functional takes the same structure, which r²SCAN+rVV10 in our DFT code relaxed, mostly from a learned potential's proposal. Each element's binding energies are tied to one measured line, so the functionals' agreement on their size shows little, and it's their changes between members that test them. The runs have a frozen core, and on our test molecules r²SCAN's 2p shifts of Al, Si, P and S were on average 6 to 7% larger than all-electron PySCF's, by up to 0.6 eV, and some metals' were off by as large a share or more. A small shift whose initial- and final-state parts nearly cancel can be off by a larger one. A member with unlike atoms of an element gives the sort that its note names. Unless the quantity names an element, that atom can be of another element from one member to the next, as the one that binds comes first. Outside metals each face has its own zero, its vacuum level, so a change of binding energy between faces includes that of their potentials, and spectra wouldn't show it as it stands. Members can differ in their site and coverage, and their own records have the known errors."], "members": [{"member": "Pt(111), with a quarter layer of O in fcc hollows (2×2)", "note": "1s of O in C8H10O2Ru, bonded to C; the mean of 1 at 531.00 and 1 at 531.39 in r²SCAN; its own record has a doubt; its sort is unchecked against measurements", "r²SCAN": 531.19, "RPBE": 531.18, "PBEsol": 531.27}, {"member": "Ru(0001), with a quarter layer of O in hcp hollows (2×2)", "note": "1s of O in C8H10O2Ru, bonded to C, and to Ru of the surface; its sort is unchecked against measurements", "r²SCAN": 531.02, "RPBE": 531.03, "PBEsol": 531.17}, {"member": "bare Al(111)", "note": "1s of O in C8H10O2Ru, bonded to C; its sort is unchecked against measurements", "r²SCAN": 532.86, "RPBE": 532.75, "PBEsol": 532.85}, {"member": "bare Co(0001)", "note": "1s of O in C8H10O2Ru, bonded to C, and to Co of the surface; its sort is unchecked against measurements", "r²SCAN": 530.83, "RPBE": 530.84, "PBEsol": 530.97}, {"member": "bare Mo(110)", "note": "1s of O in C8H10O2Ru, bonded to C, and to 2 Mo of the surface; its sort is unchecked against measurements", "r²SCAN": 531.25, "RPBE": 531.29, "PBEsol": 531.48}, {"member": "bare Pt(111)", "note": "1s of O in CO, bonded to C; its own record has a doubt; its sort is unchecked against measurements", "r²SCAN": 530.39, "RPBE": 530.42, "PBEsol": 530.51}, {"member": "bare Rh(111)", "note": "1s of O in CO, bonded to C; its sort is unchecked against measurements", "r²SCAN": 530.4, "RPBE": 530.41, "PBEsol": 530.51}, {"member": "bare Ru(0001)", "note": "1s of O in C8H10O2Ru, bonded to C, and to Ru of the surface; its sort is unchecked against measurements", "r²SCAN": 530.69, "RPBE": 530.71, "PBEsol": 530.85}, {"member": "bare Ta(110)", "note": "1s of O in C8H10O2Ru, bonded to C, and to 3 Ta of the surface; its sort is unchecked against measurements", "r²SCAN": 532.15, "RPBE": 532.16, "PBEsol": 532.35}, {"member": "bare TiN(100)", "note": "1s of O in C8H10O2Ru, bonded to C, and to Ti of the surface; the mean of 1 at 532.37 and 1 at 532.99 in r²SCAN; its own record has a doubt; its sort is unchecked against measurements", "r²SCAN": 532.68, "RPBE": 532.54, "PBEsol": 532.64}, {"member": "bare W(110)", "note": "1s of O in C8H10O2Ru, bonded to C, and to 2 W of the surface; its sort is unchecked against measurements", "r²SCAN": 531.15, "RPBE": 531.22, "PBEsol": 531.41}], "agreement": {"margin": 0.1, "all methods": {"on_each_member's_sign": {"agree": 11, "disagree": 0}, "on_each_pair's_order": {"agree": 50, "disagree": 0, "too_close_to_tell": 5}}, "RPBE against r²SCAN": {"on_each_member's_sign": {"agree": 11, "disagree": 0}, "on_each_pair's_order": {"agree": 51, "disagree": 0, "too_close_to_tell": 4}, "mean_difference": -0.00545, "mean_absolute_difference_as_percent_of_the_mean_size": 0.0, "mean_absolute_difference_in_changes_between_members_as_percent_of_their_mean_size": 6.7}, "PBEsol against r²SCAN": {"on_each_member's_sign": {"agree": 11, "disagree": 0}, "on_each_pair's_order": {"agree": 50, "disagree": 0, "too_close_to_tell": 5}, "mean_difference": 0.127, "mean_absolute_difference_as_percent_of_the_mean_size": 0.0, "mean_absolute_difference_in_changes_between_members_as_percent_of_their_mean_size": 11.0}}}, {"quantity": "shift from the substrate's own line, of a surface atom that the species has changed, in eV", "methods_and_checks": ["Plane-wave PAW DFT in VASP 6.6.1, as the difference of total energies with and without a core hole, corrected on a surface for the hole's periodic images. Each functional takes the same structure, which r²SCAN+rVV10 in our DFT code relaxed, mostly from a learned potential's proposal. Each element's binding energies are tied to one measured line, so the functionals' agreement on their size shows little, and it's their changes between members that test them. The runs have a frozen core, and on our test molecules r²SCAN's 2p shifts of Al, Si, P and S were on average 6 to 7% larger than all-electron PySCF's, by up to 0.6 eV, and some metals' were off by as large a share or more. A small shift whose initial- and final-state parts nearly cancel can be off by a larger one. A member with unlike atoms of an element gives the sort that its note names. Unless the quantity names an element, that atom can be of another element from one member to the next, as the one that binds comes first. Outside metals each face has its own zero, its vacuum level, so a change of binding energy between faces includes that of their potentials, and spectra wouldn't show it as it stands. Members can differ in their site and coverage, and their own records have the known errors."], "members": [{"member": "Pt(111), with a quarter layer of O in fcc hollows (2×2)", "note": "4f7/2 of surface Pt bonded to 9 Pt, and to C of the species; the mean of 2 at 0.35 and 1 at 1.26 in r²SCAN; its own record has a doubt; its sort is unchecked against measurements", "r²SCAN": 0.65, "RPBE": 0.58, "PBEsol": 0.54}, {"member": "Ru(0001), with a quarter layer of O in hcp hollows (2×2)", "note": "3d5/2 of surface Ru bonded to 9 Ru, and to C of the species; its sort is unchecked against measurements", "r²SCAN": -0.2, "RPBE": -0.18, "PBEsol": -0.19}, {"member": "bare Al(111)", "note": "2p3/2 of surface Al bonded to 9 Al, and to C of the species; its sort is unchecked against measurements", "r²SCAN": 0.27, "RPBE": 0.27, "PBEsol": 0.26}, {"member": "bare Co(0001)", "note": "2p3/2 of surface Co bonded to 9 Co, and to C of the species; its own record has a doubt; its sort is unchecked against measurements", "r²SCAN": -0.1, "RPBE": -0.11, "PBEsol": -0.12}, {"member": "bare Mo(110)", "note": "3d5/2 of surface Mo bonded to 10 Mo, and to C of the species; its sort is unchecked against measurements", "r²SCAN": -0.15, "RPBE": -0.16, "PBEsol": -0.17}, {"member": "bare Pt(111)", "note": "4f7/2 of surface Pt bonded to 9 Pt, and to C of the species; the mean of 3 at 0.16 and 2 at 0.63 in r²SCAN; its own record has a doubt; its sort is unchecked against measurements", "r²SCAN": 0.35, "RPBE": 0.3, "PBEsol": 0.27}, {"member": "bare Rh(111)", "note": "3d5/2 of surface Rh bonded to 9 Rh, and to C of the species; its sort is unchecked against measurements", "r²SCAN": -0.3, "RPBE": -0.31, "PBEsol": -0.32}, {"member": "bare Ru(0001)", "note": "3d5/2 of surface Ru bonded to 9 Ru, and to 2 C of the species; its sort is unchecked against measurements", "r²SCAN": -0.26, "RPBE": -0.24, "PBEsol": -0.24}, {"member": "bare Ta(110)", "note": "4f7/2 of surface Ta bonded to 10 Ta, and to C and Ru of the species; its sort is unchecked against measurements", "r²SCAN": 0.46, "RPBE": 0.42, "PBEsol": 0.41}, {"member": "bare TiN(100)", "note": "2p3/2 of surface Ti bonded to 5 N, and to C of the species; its own record has a doubt; its sort is unchecked against measurements", "r²SCAN": -0.03, "RPBE": -0.03, "PBEsol": -0.03}, {"member": "bare W(110)", "note": "4f7/2 of surface W bonded to 10 W, and to C of the species; its sort is unchecked against measurements", "r²SCAN": -0.23, "RPBE": -0.22, "PBEsol": -0.22}], "agreement": {"margin": 0.1, "all methods": {"on_each_member's_sign": {"agree": 9, "disagree": 0, "too_close_to_tell": 2}, "on_each_pair's_order": {"agree": 41, "disagree": 0, "too_close_to_tell": 14}}, "RPBE against r²SCAN": {"on_each_member's_sign": {"agree": 9, "disagree": 0, "too_close_to_tell": 2}, "on_each_pair's_order": {"agree": 42, "disagree": 0, "too_close_to_tell": 13}, "mean_difference": -0.0127, "mean_absolute_difference_as_percent_of_the_mean_size": 8.0, "mean_absolute_difference_in_changes_between_members_as_percent_of_their_mean_size": 8.7}, "PBEsol against r²SCAN": {"on_each_member's_sign": {"agree": 9, "disagree": 0, "too_close_to_tell": 2}, "on_each_pair's_order": {"agree": 41, "disagree": 0, "too_close_to_tell": 14}, "mean_difference": -0.0245, "mean_absolute_difference_as_percent_of_the_mean_size": 11.7, "mean_absolute_difference_in_changes_between_members_as_percent_of_their_mean_size": 11.9}}}]}